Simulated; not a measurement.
{"formula": "La5W2O12", "space_group": "C2/m", "property": "relaxed structure and formation energy", "method": {"name": "r²SCAN+U (U = 3 eV on W)", "program": "dft", "known_error": "On oxides and halides with a U in our tests, it missed measured formation enthalpies by 0.03 eV per atom and volumes by 1% on average. Its competing phases and elements may have used one too. Put on one zero, their energies agreed within 0.13 meV per atom in nine of ten, but about one magnetic run in fifty ended in another state."}, "notes": ["A learned potential took the relaxation's first steps, and DFT finished it. No distortion of lower symmetry was looked for, except any that an order of spins or orbitals brings, so the crystal may be unstable against one.", "The values with spin–orbit coupling rest on a further run, with no atom moved and the spins started along c. All the others leave it out.", "The hull is built from a list of measured and predicted phases of these elements, in the same method. Most of those were relaxed by a learned potential and then loosely by DFT, which in a few left the potential's cell as it was.", "The energies of the metals with a U, and of O₂, F₂ and Cl₂, each have a shift that is fitted to measured formation enthalpies.", "A label such as La1 counts that element's sites, in the structure's order.", "The formation energy is relative to double hcp La, W's fitted energy and O₂'s fitted energy.", "Our list of phases has no other structure of this formula, so none was compared.", "The formation energy isn't corrected for spin–orbit coupling.", "r²SCAN+U can choose the wrong magnetic order, or give one to a crystal that really has none."], "caution": "Some of these results are doubtful; see the notes after them.", "values": {"formation_energy_eV_per_atom": -3.296, "energy_above_hull_meV_per_atom": 29, "band_gap_eV": 1.02, "gap_is_direct": false, "least_direct_gap_eV": 1.07, "density_g_per_cm3": 7.13, "volume_Å3_per_atom": 15.36, "magnetic_order": "ferromagnetic", "kind_of_order_is_decided_in_this_method": false, "net_moment_μB_per_formula_unit": 1.0, "band_gap_with_spin_orbit_eV": 1.01, "dimensions_of_bonding": 3, "is_polar": false, "nearest_neighbours_Å": {"W–O": 1.93, "La–O": 2.41}, "neighbours": {"La1": "6 O at 2.44 Å [LaO₆ octahedron, angles 75 to 105°]", "La2 and La3": "7 O at 2.41 to 2.61 Å", "W": "6 O (2 at 1.93, 2 at 2.01 and 2 at 2.14 Å) and 1 W at 2.54 Å [WO₆ octahedron, uneven bonds, angles 76 to 102°]", "O1": "2 W at 2.01 Å (78° apart) and 1 La at 2.44 Å", "O2": "2 W at 2.14 Å (104° apart) and 2 La at 2.44 and 2.47 Å", "O3": "4 La (2 at 2.41 and 2 at 2.44 Å)", "O4": "1 W at 1.93 Å and 3 La (1 at 2.45, 1 at 2.59 and 1 at 2.61 Å)"}, "shortest_distances_of_other_pairs_Å": {"La–W": 3.55, "La–La": 3.77}, "lowest_mixture_of_other_formulas": [{"formula": "La6WO12", "space_group": "R-3", "share_of_atoms": 0.5, "formation_energy_eV_per_atom": -3.55, "structure_is_from": "the Materials Project"}, {"formula": "La2WO6", "space_group": "P2_12_12_1", "share_of_atoms": 0.474, "formation_energy_eV_per_atom": -3.272, "structure_is_from": "the Materials Project"}, {"formula": "W", "share_of_atoms": 0.026}], "energy_above_that_mixture_meV_per_atom": 29}, "structure": {"cell": {"a": 12.998, "b": 5.899, "c": 8.003, "beta": 107.92}, "sites": [["La", "2a", 0, 0, 0], ["La", "4i", 0.3106, 0, 0.1433], ["La", "4i", 0.3135, 0, 0.671], ["W", "4h", 0, 0.2149, 0.5], ["O", "4i", 0.0017, 0, 0.6963], ["O", "4i", 0.4998, 0, 0.335], ["O", "8j", 0.1572, 0.2512, 0.0798], ["O", "8j", 0.1555, 0.2503, 0.5754]], "relaxed_in": "r²SCAN+U (U = 3 eV on W)", "before_relaxation": {"source": "a calculated one from the Alexandria database", "space_group": "C2/m", "cell": {"a": 13.079, "b": 5.963, "c": 8.035, "beta": 107.94}, "sites": [["La", "2a", 0, 0, 0], ["La", "4i", 0.3089, 0, 0.1421], ["La", "4i", 0.3129, 0, 0.6721], ["W", "4h", 0, 0.217, 0.5], ["O", "4i", 0.0012, 0, 0.6988], ["O", "4i", 0.4998, 0, 0.3329], ["O", "8j", 0.1571, 0.2512, 0.0789], ["O", "8j", 0.1579, 0.2508, 0.5774]]}}, "notes_on_the_results": {"notes": ["Through its 6 O, La1 shares edges with 2 La, and corners with 8 La (La–O–La 119°) and 4 W. Through its 7 O, La2 shares edges with 7 La and 2 W, and corners with 3 La. Through its 7 O, La3 shares edges with 6 La and 2 W, and corners with 3 La and 2 W. Through its 6 O, W shares edges with 4 La and 2 W, and corners with 4 La.", "The lowest calculated mixture of competing phases rests on the fitted energy of W, with which that metal's compounds are usually off by 0.1 eV for each of its atoms, and seldom by over 0.3. Alloys and other metal-rich compounds of W are left out in r²SCAN+U, and one of them might lower the mixture.", "The magnetic order is undecided, since the lowest states are too close to rank with confidence.", "The gap depends on the order: in r²SCAN+U and on the same k-points, another state, with opposed spins and no net moment, has a gap that is 0.10 eV wider.", "Occupations of the d shells' natural orbitals, out of 1 for each spin, with U = 3 eV on W: W, majority 0.61, 0.60, 0.37, 0.32, 0.26 and minority 0.61, 0.36, 0.31, 0.25, 0.24.", "The band gap is indirect, from a point near k = (1, 0.21, 0) to the zone-boundary point k = (1, 0, −0.5). Both edges of the gap belong to the majority spin. The least direct gap within one spin lies at the zone-boundary point k = (1, 0, −0.5). Here k is in the reciprocal axes of the conventional cell.", "A U works against bonds between atoms of Mo or W, and favours moments in their place. In our tests on real crystals that kept such bonds, the U raised the energies above the hull of four oxides of the type A₂Mo₃O₈ by 90 to 125 meV per atom, but those of two other oxides by under 40. There are such bonds in this crystal, whose energy above the hull may therefore be much too high, unless the competing phases have them too.", "Where a spin is spread over several atoms, as here, the gap in r²SCAN+U was mostly from a tenth to nearly all of HSE06's in our tests."]}, "run_times": {"relaxation_and_ground_state": ["The learned potential PET-MAD, first guess at the structure, which DFT may not use (19 atoms): 19 s on 4 vCPUs (Intel Xeon).", "r²SCAN+U single point, 6 runs: from 7 s (19 atoms, 36 k-points, light settings) to 77 s (38 atoms, 81 k-points, spin-polarised) on 4 vCPUs, summing to 3.9 min.", "r²SCAN+U single point, 15 runs (spin-polarised, light settings): from 8 s (19 atoms, 48 k-points) to 28 s (76 atoms, 12 k-points) on 16 vCPUs, summing to 3.1 min.", "r²SCAN+U relaxation (19 atoms, 72 k-points, spin-polarised, 6 steps): 66 s on 4 vCPUs (Intel Xeon 6975P-C).", "r²SCAN+U single point with band energies, 3 runs (19 atoms, spin-polarised): from 22 s (30 k-points, bands at 14 k-points) to 3.0 min (162 k-points, bands at 88 k-points) on 16 vCPUs (Intel Xeon), summing to 4.8 min.", "r²SCAN+U+SOC single point with band energies (19 atoms, 30 k-points, bands at 14 k-points): 2.0 min on 16 vCPUs (Intel Xeon).", "Together these used 3.0 vCPU-hours."]}}